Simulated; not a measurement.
{"formula": "GaAl2As3", "space_group": "Cc", "property": "Raman spectrum", "method": {"name": "harmonic modes at Γ, from force constants, Born charges and Raman tensors by perturbation theory in r²SCAN, with Placzek's formula for a powder's areas at 532 nm and 300 K, off resonance", "program": "The DFT code, with our own scripts for the modes, their symmetries and their areas", "known_error": "In our tests on 40 insulators, half of 110 measured Raman lines were met within 1.4%, and nine in ten within 7%; the line of largest area was the one that is measured strongest in 8 of 10 crystals (whose spectra we took from memory), and no efficiency was set against a measured one."}, "notes": ["Strongest means of largest area. Widths aren't calculated, and a narrow line may stand taller.", "Stability away from Γ wasn't calculated.", "The remaining notes are on the crystal's structure and ground state.", "The gap in r²SCAN is typically 20 to 30% too narrow, by our tests."], "caution": "Some of these results are doubtful; see the notes after them.", "values": {"lines_allowed_by_symmetry": 33, "strongest_line_cm-1": 252, "strongest_line_percent_of_area": 13, "strongest_line_efficiency_1e-9_per_cm_per_sr": 180, "total_efficiency_1e-9_per_cm_per_sr": 1400, "lines": [{"frequency_cm-1": 71, "symmetry": "A″", "area_percent_of_strongest": "<1", "kinetic_energy_and_motion": "As 60%, Ga 29%"}, {"frequency_cm-1": 72, "symmetry": "A′", "area_percent_of_strongest": "<1", "kinetic_energy_and_motion": "As 61%, Ga 26%"}, {"frequency_cm-1": 93, "symmetry": "A″", "area_percent_of_strongest": 1, "kinetic_energy_and_motion": "As 58%, Ga 30%"}, {"frequency_cm-1": 97, "symmetry": "A′", "area_percent_of_strongest": 10, "kinetic_energy_and_motion": "As 64%, Al 18%, Ga 18%"}, {"frequency_cm-1": 105, "symmetry": "A′", "area_percent_of_strongest": 10, "kinetic_energy_and_motion": "As 60%, Ga 23%, Al 17%"}, {"frequency_cm-1": 113, "symmetry": "A″", "area_percent_of_strongest": 5, "kinetic_energy_and_motion": "As 67%, Al 21%"}, {"frequency_cm-1": 129, "symmetry": "A″", "area_percent_of_strongest": 7, "kinetic_energy_and_motion": "As 59%, Ga 25%, Al 16%"}, {"frequency_cm-1": 132, "symmetry": "A′", "area_percent_of_strongest": 14, "kinetic_energy_and_motion": "As 62%, Ga 21%, Al 17%"}, {"frequency_cm-1": 139, "symmetry": "A′", "area_percent_of_strongest": 5, "kinetic_energy_and_motion": "As 65%, Al 20%"}, {"frequency_cm-1": 141, "symmetry": "A″", "area_percent_of_strongest": 1, "kinetic_energy_and_motion": "As 66%, Al 20%"}, {"frequency_cm-1": 193, "symmetry": "A′", "area_percent_of_strongest": 65, "kinetic_energy_and_motion": "As 92%"}, {"frequency_cm-1": 195, "symmetry": "A″", "area_percent_of_strongest": 4, "kinetic_energy_and_motion": "As 96%"}, {"frequency_cm-1": 198, "symmetry": "A′", "area_percent_of_strongest": 8, "kinetic_energy_and_motion": "As 96%"}, {"frequency_cm-1": 198, "symmetry": "A″", "area_percent_of_strongest": "<1", "kinetic_energy_and_motion": "As 95%"}, {"frequency_cm-1": 214, "symmetry": "A″", "area_percent_of_strongest": "<1", "kinetic_energy_and_motion": "As 89%"}, {"frequency_cm-1": 237, "symmetry": "A′", "area_percent_of_strongest": 44, "kinetic_energy_and_motion": "Ga 56%, As 39%; stretches Ga–As"}, {"frequency_cm-1": 238, "symmetry": "A″", "area_percent_of_strongest": 15, "kinetic_energy_and_motion": "Ga 54%, As 43%; stretches Ga–As"}, {"frequency_cm-1": 240, "symmetry": "A′", "area_percent_of_strongest": 57, "kinetic_energy_and_motion": "Ga 49%, As 47%; stretches Ga–As"}, {"frequency_cm-1": 244, "symmetry": "A″", "area_percent_of_strongest": 2, "kinetic_energy_and_motion": "Ga 52%, As 44%; stretches Ga–As"}, {"frequency_cm-1": 246, "symmetry": "A″", "area_percent_of_strongest": 74, "kinetic_energy_and_motion": "As 50%, Ga 48%; stretches Ga–As"}, {"frequency_cm-1": 252, "symmetry": "A′", "area_percent_of_strongest": 100, "kinetic_energy_and_motion": "As 56%, Ga 44%; stretches Ga–As"}, {"frequency_cm-1": 335, "symmetry": "A″", "area_percent_of_strongest": "<1", "kinetic_energy_and_motion": "Al 82%, As 17%; stretches Al–As"}, {"frequency_cm-1": 338, "symmetry": "A″", "area_percent_of_strongest": 15, "kinetic_energy_and_motion": "Al 81%, As 18%; stretches Al–As"}, {"frequency_cm-1": 338, "symmetry": "A′", "area_percent_of_strongest": 6, "kinetic_energy_and_motion": "Al 79%, As 21%; stretches Al–As"}, {"frequency_cm-1": 341, "symmetry": "A′", "area_percent_of_strongest": 13, "kinetic_energy_and_motion": "Al 82%, As 18%; stretches Al–As"}, {"frequency_cm-1": 342, "symmetry": "A″", "area_percent_of_strongest": "<1", "kinetic_energy_and_motion": "Al 78%, As 22%; stretches Al–As"}, {"frequency_cm-1": 346, "symmetry": "A′", "area_percent_of_strongest": 26, "kinetic_energy_and_motion": "Al 80%, As 20%; stretches Al–As"}, {"frequency_cm-1": 352, "symmetry": "A″", "area_percent_of_strongest": 9, "kinetic_energy_and_motion": "Al 79%, As 21%; stretches Al–As"}, {"frequency_cm-1": 352, "symmetry": "A′", "area_percent_of_strongest": 17, "kinetic_energy_and_motion": "Al 75%, As 25%; stretches Al–As"}, {"frequency_cm-1": 357, "symmetry": "A′", "area_percent_of_strongest": 92, "kinetic_energy_and_motion": "Al 76%, As 24%; stretches Al–As"}, {"frequency_cm-1": 358, "symmetry": "A″", "area_percent_of_strongest": 88, "kinetic_energy_and_motion": "Al 76%, As 24%; stretches Al–As"}, {"frequency_cm-1": 361, "symmetry": "A′", "area_percent_of_strongest": 70, "kinetic_energy_and_motion": "Al 80%, As 20%; stretches Al–As"}, {"frequency_cm-1": 364, "symmetry": "A″", "area_percent_of_strongest": 1, "kinetic_energy_and_motion": "Al 92%; stretches Al–As"}], "optical_modes_by_where_symmetry_allows_them": {"Raman and infrared": "16A′ + 17A″"}, "mean_electronic_permittivity": 9.15}, "structure": {"cell": {"a": 6.948, "b": 12.043, "c": 6.948, "beta": 109.41}, "sites": [["Ga", "4a", 0, 0.0831, 0], ["Al", "4a", 0.0001, 0.2499, 0.4999], ["Al", "4a", 0.4993, 0.0834, 0.4999], ["As", "4a", 0.3745, 0.4166, 0.1248], ["As", "4a", 0.3749, 0.2501, 0.6251], ["As", "4a", 0.3752, 0.0834, 0.125]], "relaxed_in": "r²SCAN", "starting_structure": "a calculated one from the Alexandria database"}, "ground_state": {"method": "r²SCAN", "program": "dft", "energy_above_hull_meV_per_atom": 3, "magnetic_order": "none"}, "notes_on_the_results": {"notes": ["The line at 357 cm⁻¹ is 92% as strong as the strongest, so a small error could make them change places.", "With a least direct gap of only 2.03 eV in r²SCAN, the Raman strengths are rough, and in our test a gap of 1.2 eV gave ZnO the wrong strongest line. They grow fast as a gap narrows, so any error in the gap shows in them, and a laser of 2.33 eV that is near the real gap, or above it, gives other strengths, by resonance.", "Polar modes are given at their transverse frequencies, with only the Raman area that is scattered within about 15 cm⁻¹ of those. Their longitudinal and oblique waves scatter at other frequencies, up to 386 cm⁻¹, and are left out of the lines, the total and the shares."]}, "run_times": {"this_property": ["r²SCAN DFPT Γ-point phonons, permittivity and Born charges with their ground state (12 atoms, 4×4×4 k-mesh, 6×6×6 k-mesh for the density and further k-points of its own for the field's response): 83 s on 16 vCPUs (AMD EPYC).", "r²SCAN DFPT Raman tensors and χ⁽²⁾ with their ground state (12 atoms, 4×4×4 k-mesh, 6×6×6 k-mesh for the density and further k-points of its own for the field's response): 8.3 min on 16 vCPUs (AMD EPYC).", "Together these used 2.6 vCPU-hours."]}}